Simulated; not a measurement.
{"formula": "LaOTeSe2", "space_group": "P4/nmm", "property": "a calculation that gave no result", "of": {"calculation": "the phonons' Boltzmann equation", "settings": {"functional": "r2SCAN", "temperature": 300, "grain": 100}}, "method": {"name": "the phonons' Boltzmann equation, for the crystal as relaxed in r²SCAN", "program": "dft"}, "caution": "Some of these results are doubtful; see the notes after them.", "structure": {"origin_choice": 2, "cell": {"a": 4.15, "c": 13.925}, "sites": [["La", "2c", 0.25, 0.25, 0.0874], ["O", "2a", 0.75, 0.25, 0], ["Te", "2c", 0.25, 0.25, 0.6226], ["Se", "2c", 0.25, 0.25, 0.3881], ["Se", "2c", 0.25, 0.25, 0.8056]], "relaxed_in": "r²SCAN", "starting_structure": "a calculated one from the Alexandria database"}, "ground_state": {"method": "r²SCAN", "program": "dft", "energy_above_hull_meV_per_atom": 0, "magnetic_order": "none"}, "notes_on_the_results": {"notes": ["The conductivity isn't settled, since the fitted force constants miss the harmonic forces by 6.9%, where the limit is 5%. That is a failure of the fit, which in a magnet or a metal can come of the electrons changing their state as the atoms move."]}, "run_times": {"this_calculation": ["Drawing of randomly displaced supercells: 1 s on 4 vCPUs (AMD EPYC).", "r²SCAN single point, 86 runs: from 22 s (30 atoms, 30 k-points) to 1.9 min (50 atoms, 54 k-points) on 16 vCPUs, summing to 1.7 h.", "phono3py, harmonic phonons, after a fit of force constants to given forces (10 atoms, 845 q-points): 12 s on 16 vCPUs (AMD EPYC).", "Together these used 27 vCPU-hours."]}}